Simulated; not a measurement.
{"material": "amorphous Al₃₃Ge₂₈Si₂₆La₁₃ oxide", "family": "silicate glasses and oxynitrides", "design": {"base": "Al", "second": "La", "second_percent": 13, "third": "Si", "third_percent": 26, "fourth": "Ge", "fourth_percent": 28, "nitrogen": 0}, "nominal_atomic_percent": {"Al": 11.91, "Ge": 10.11, "La": 4.69, "O": 63.9, "Si": 9.39}, "method": "One cell of this glass, which learned potentials quenched from the melt and DFT then relaxed. One cell's values scatter about the glass's. Springs kept the hot anions from pairing. So fast a quench leaves more disorder than a real glass has, and the composition may really crystallise or unmix. VASP then calculated the cells in r²SCAN+rVV10 at one k-point, without spin. A cell counts as relaxed if no force is over 0.15 eV/Å. A learned potential proposes how the ions follow a strain or a field, and directions in which it slides are pinned. That can leave one cell's modulus a fifth too high. The moduli are Voigt's averages, an upper bound. Neighbours are counted within 1.32 times the cation's usual distance to its three nearest anions, and their means are over the cations. The mean bond length averages each kind of bond's median. The formation energy is from the elements' crystals and molecules, whose runs had their own cutoff and k-meshes, with no correction. ε∞ and the Born charges are plain r²SCAN's. The spectrum is VASP's r²SCAN+U, with a U of 3 eV on La's 4f shell, in Dudarev's form. It is of independent electrons on a 2×2×2 mesh, with the empty bands raised by HSE06's shift from r²SCAN+U's levels. Tauc's line is fitted where α is 30,000 to 200,000 per cm, and no gap is given where it ends well below the cells' lowest transitions. The index is at 633 nm, from ε∞ in a finite field, with that spectrum's dispersion.", "check_against_measurements": {"summary": "Against measurements on dense films and bulk glasses of oxides and oxynitrides, this method's mean error, and its root-mean-square error in a change, were: density 1% low and 5% (45 cases); Young's modulus 18% low and 21% (29 cases); index 1% high and 3% (34 cases); dielectric constant κ 3% low and 37% (76 cases); Tauc gap 13% low and 23% (31 cases, and 1 with no value). Over amorphous materials of all sorts, they were 1% high and 2% for 50 bond lengths, and 1% high and 13% for 53 coordination numbers. No formation energy or thermal conductivity was compared. Those cases had no U on La, so the Tauc gap and the index with it haven't been compared with measurements.", "properties": {"density": {"bar": "met", "least_change_taken_as_resolved": "12%"}, "Young's modulus": {"bar": "missed, with an error in a change of 21% (23% among films), against a bar of 11% and 64% for predicting no change", "least_change_taken_as_resolved": "26%"}, "refractive index": {"bar": "missed, with an error in a change of 4.1% among films, against a bar of 3.5% and 19% for predicting no change", "least_change_taken_as_resolved": "7%"}, "dielectric constant κ": {"bar": "missed, with an error in a change of 37% (45% among films), against a bar of 15% and 90% for predicting no change", "least_change_taken_as_resolved": "45%"}, "Tauc gap": {"bar": "missed, with an error in a change of 23%, against a bar of 9% and 39% for predicting no change", "least_change_taken_as_resolved": "26%"}, "mean bond length": {"bar": "missed, with an error in a change of 2.7% among films, against a bar of 2% and 22% for predicting no change", "least_change_taken_as_resolved": "4%"}, "mean coordination number": {"bar": "missed, with an error in a change of 13% (15% among films), against a bar of 10% and 69% for predicting no change", "least_change_taken_as_resolved": "17%"}}}, "atoms_in_the_cell": {"Al": 12, "Ge": 10, "La": 4, "O": 62, "Si": 9}, "density_g_per_cm3": 3.579, "youngs_modulus_gpa": 73.753, "mean_coordination": 4.486, "mean_bond_length_angstrom": 1.865, "formation_energy_ev_per_atom": -2.749, "static_dielectric_constant": 8.177, "refractive_index": 1.664, "tauc_gap_ev": 5.573, "bulk_modulus_gpa": 57.218, "shear_modulus_gpa": 28.694, "electronic_dielectric_constant": 2.722, "hse06_gap_between_levels_at_gamma_ev": 5.182, "failures": [], "structure_from_the_learned_potential": {"cubic_cell_side_angstrom": 10.965, "positions_angstrom": {"Al": [[10.3, 9.037, 0.916], [4.536, 3.513, 8.068], [6.93, 2.415, 8.802], [4.056, 8.479, 7.287], [9.375, 7.269, 3.197], [9.411, 8.95, 6.083], [1.918, 3.723, 9.722], [4.912, 0.633, 6.849], [5.13, 2.926, 0.003], [8.489, 8.997, 9.414], [2.57, 1.586, 0.282], [2.291, 8.646, 1.949]], "Ge": [[9.742, 2.794, 5.437], [3.952, 10.051, 9.589], [2.409, 4.16, 3.174], [1.629, 8.46, 6.413], [4.576, 0.065, 2.025], [5.657, 6.04, 6.442], [10.931, 9.611, 8.742], [2.936, 6.926, 10.264], [10.435, 3.655, 2.29], [0.204, 0.384, 2.106]], "La": [[1.881, 5.122, 7.0], [7.82, 10.24, 3.589], [7.874, 5.902, 0.594], [9.988, 1.674, 10.289]], "O": [[4.42, 0.565, 3.676], [8.646, 7.449, 6.598], [3.608, 8.304, 9.218], [4.376, 6.203, 0.018], [1.838, 0.321, 4.44], [7.891, 1.132, 7.941], [2.874, 2.729, 3.967], [6.549, 8.439, 3.733], [9.834, 4.022, 6.671], [8.672, 10.546, 5.79], [8.539, 3.34, 9.044], [3.75, 9.569, 1.74], [7.075, 5.503, 7.353], [1.018, 8.419, 8.099], [0.227, 0.274, 9.039], [3.012, 9.451, 6.172], [5.828, 4.223, 1.042], [8.162, 2.053, 5.406], [9.415, 4.497, 1.167], [1.994, 7.718, 0.482], [9.349, 9.437, 7.932], [5.781, 6.558, 2.079], [2.788, 0.189, 10.096], [5.804, 5.971, 4.697], [2.8, 3.372, 8.195], [5.54, 7.685, 6.944], [7.912, 10.32, 10.353], [3.605, 1.363, 6.031], [10.106, 3.714, 4.015], [0.713, 9.451, 1.953], [3.381, 3.235, 10.754], [9.365, 5.772, 8.567], [1.115, 2.386, 10.59], [4.468, 4.833, 6.879], [9.842, 10.747, 1.042], [10.39, 0.195, 3.719], [2.278, 7.653, 3.381], [1.882, 5.243, 4.466], [4.615, 10.206, 7.944], [0.693, 7.229, 5.526], [10.939, 1.573, 5.878], [4.323, 1.462, 0.998], [3.671, 5.018, 2.402], [5.471, 2.04, 7.741], [9.126, 7.904, 1.534], [6.397, 10.941, 1.656], [2.869, 7.122, 6.95], [0.216, 3.917, 8.846], [10.216, 2.007, 1.787], [10.165, 8.738, 10.155], [7.973, 6.213, 3.172], [9.309, 8.591, 4.302], [7.67, 7.481, 9.213], [1.814, 0.932, 1.773], [5.719, 3.704, 9.414], [10.861, 6.402, 3.164], [2.139, 5.603, 9.475], [6.569, 1.611, 10.478], [6.304, 0.263, 5.857], [0.217, 9.776, 5.945], [1.151, 4.066, 1.998], [5.398, 10.034, 10.523]], "Si": [[7.748, 0.765, 6.39], [0.363, 0.21, 5.065], [6.601, 0.029, 10.963], [4.806, 5.449, 1.383], [8.15, 6.622, 7.858], [3.183, 1.229, 4.517], [9.709, 4.213, 8.296], [1.188, 6.708, 4.041], [6.509, 6.859, 3.543]]}}, "structure_relaxed_by_dft": {"cubic_cell_side_angstrom": 10.976, "positions_angstrom": {"Al": [[10.319, 9.049, 0.92], [4.536, 3.503, 8.073], [6.933, 2.412, 8.815], [4.067, 8.483, 7.296], [9.386, 7.285, 3.204], [9.426, 8.96, 6.088], [1.913, 3.729, 9.729], [4.914, 0.622, 6.851], [5.133, 2.925, 10.975], [8.51, 9.007, 9.423], [2.569, 1.596, 0.281], [2.29, 8.656, 1.958]], "Ge": [[9.755, 2.799, 5.442], [3.952, 10.06, 9.596], [2.414, 4.164, 3.173], [1.641, 8.469, 6.416], [4.569, 0.063, 2.018], [5.662, 6.041, 6.447], [10.951, 9.621, 8.75], [2.93, 6.933, 10.276], [10.45, 3.669, 2.291], [0.202, 0.389, 2.112]], "La": [[1.89, 5.123, 7.006], [7.8, 10.256, 3.618], [7.896, 5.934, 0.6], [10.002, 1.692, 10.3]], "O": [[4.417, 0.566, 3.672], [8.669, 7.453, 6.599], [3.616, 8.307, 9.23], [4.374, 6.204, 0.016], [1.836, 0.316, 4.444], [7.899, 1.131, 7.96], [2.866, 2.73, 3.973], [6.534, 8.451, 3.722], [9.845, 4.031, 6.678], [8.697, 10.566, 5.808], [8.542, 3.342, 9.052], [3.754, 9.57, 1.731], [7.086, 5.506, 7.361], [1.032, 8.431, 8.106], [0.224, 0.276, 9.051], [3.028, 9.464, 6.18], [5.831, 4.219, 1.033], [8.17, 2.06, 5.423], [9.421, 4.515, 1.174], [1.991, 7.735, 0.485], [9.366, 9.439, 7.937], [5.796, 6.556, 2.073], [2.791, 0.197, 10.102], [5.801, 5.977, 4.699], [2.797, 3.381, 8.201], [5.555, 7.688, 6.955], [7.921, 10.32, 10.37], [3.613, 1.361, 6.032], [10.144, 3.725, 4.028], [0.715, 9.466, 1.969], [3.38, 3.234, 10.755], [9.369, 5.778, 8.58], [1.113, 2.397, 10.605], [4.475, 4.827, 6.888], [9.859, 10.759, 1.033], [10.392, 0.205, 3.729], [2.284, 7.665, 3.392], [1.888, 5.249, 4.471], [4.625, 10.208, 7.95], [0.694, 7.234, 5.534], [10.953, 1.575, 5.891], [4.326, 1.466, 0.991], [3.685, 5.022, 2.409], [5.468, 2.021, 7.758], [9.141, 7.91, 1.534], [6.402, 10.95, 1.659], [2.879, 7.127, 6.954], [0.21, 3.925, 8.86], [10.232, 2.016, 1.794], [10.183, 8.747, 10.168], [7.983, 6.232, 3.186], [9.311, 8.61, 4.308], [7.683, 7.494, 9.217], [1.821, 0.935, 1.772], [5.718, 3.697, 9.417], [10.87, 6.414, 3.171], [2.126, 5.607, 9.491], [6.577, 1.606, 10.491], [6.318, 0.262, 5.867], [0.222, 9.783, 5.949], [1.157, 4.087, 1.99], [5.401, 10.046, 10.532]], "Si": [[7.762, 0.768, 6.406], [0.359, 0.208, 5.073], [6.609, 0.024, 10.976], [4.815, 5.448, 1.378], [8.159, 6.631, 7.861], [3.18, 1.226, 4.519], [9.714, 4.219, 8.306], [1.191, 6.713, 4.049], [6.509, 6.865, 3.543]]}}, "run_times": ["melt and quench on the learned potential PET-MAD-S 1.6 (with VASP's single points, to correct its pressure), 6 runs (97 to 102 atoms): 11,774 to 17,745 s each on 4 vCPUs (AMD EPYC).", "r²SCAN+rVV10 relaxation in VASP, 6 runs (97 to 102 atoms): 409 to 2,652 s each on 16 vCPUs (AMD EPYC, Intel Xeon).", "r²SCAN response to a field in VASP, 4 runs (97 to 102 atoms): 1,169 to 3,343 s each on 16 vCPUs (AMD EPYC, Intel Xeon).", "r²SCAN+rVV10 force constants in VASP, 4 runs (97 to 102 atoms): 1,196 to 1,585 s each on 16 vCPUs (AMD EPYC, Intel Xeon).", "r²SCAN+rVV10 elastic constants in VASP, 6 runs (97 to 102 atoms): 1,831 to 3,037 s each on 16 vCPUs (AMD EPYC, Intel Xeon).", "HSE06 levels in VASP, 4 runs (97 to 102 atoms): 241 to 346 s each on 16 vCPUs (AMD EPYC, Intel Xeon).", "r²SCAN+U levels in VASP, 4 runs (97 to 102 atoms): 149 to 268 s each on 4 vCPUs (AMD EPYC, Intel Xeon).", "r²SCAN+U optical spectrum in VASP, 4 runs (97 to 102 atoms): 508 to 804 s each on 16 vCPUs (AMD EPYC, Intel Xeon)."]}